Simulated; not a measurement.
{"formula": "CaY2Ir2", "space_group": "P4/mbm", "property": "orbital make-up of the electronic states", "method": {"name": "r²SCAN, with Löwdin's projections of the states", "program": "our DFT code", "known_error": "In our tests on 61 crystals, our DFT code and VASP agreed within 0.05 eV on a centre and 1 point on a share nine times in ten, but another choice of orbitals often changes a share by 10 to 60% of itself, and typically moves a centre by 0.1 eV, or by 0.3 for an early metal's d and 0.7 for a metal's p."}, "notes": ["Our DFT code projects the states on free atoms' orbitals, made orthogonal by Löwdin's method, and our own script averages over energy, so counts and shares are approximate.", "A shell's centre is the mean energy of the middle 80% of its filled states, over all its element's atoms, and its marks are the means around their 10% and 90% points. Its count includes its share of the bonds, so a formally empty shell has one too.", "Energies are from the Fermi level, and states are counted down to −12 eV, or −17 for Y 4d. A shell may have gaps between its marks, so its centre is a mean and needn't be a level. Weight in a distant band can pull a mark far out, and the centre too.", "Densities of states are of both spins, and are converged to about 5%, except beside narrow peaks and in dips. Those at the Fermi level are averaged over about 0.1 eV, so beside a steep edge they take in its tail.", "The rest of the states lies in shells that aren't named, such as most elements' outer s, or in no orbital, as between the atoms. Most metals' empty p shells aren't projected on, so their neighbours' counts and shares take in part of that weight.", "The empty d shell of Ca is projected on for the shares, and not for the counts.", "The d shells of Ca and Y are wide enough to take in part of the neighbours' states, so their weight in the filled states and at the Fermi level can be too high.", "These states are calculated without spin–orbit coupling, which would split Ir 5d."], "values": {"filled_shells": {"Y 4d": {"electrons_per_atom": 2.1, "centre_eV": -2.4, "lower_mark_eV": -3.8, "upper_mark_eV": -0.6}, "Ir 5d": {"electrons_per_atom": 8.3, "centre_eV": -2.17, "lower_mark_eV": -3.2, "upper_mark_eV": -1.1}}, "states_at_the_fermi_level_per_eV_per_atom": 0.5, "mean_states_per_eV_per_atom_in_ranges_from_the_fermi_level": {"−1.5 to 0 eV": 0.71, "−0.3 to 0 eV": 0.53, "0 to 0.3 eV": 0.39, "0 to 1.5 eV": 0.72}, "shares_at_the_fermi_level_percent": {"Y 4d": 36, "Ir 5d": 28, "Ca 3d": 10, "the rest": 27}, "states_at_the_fermi_level_per_eV_per_atom_of_its_element": {"Ca 3d": 0.25, "Y 4d": 0.44, "Ir 5d": 0.34}}, "structure": {"cell": {"a": 7.85, "c": 3.693}, "sites": [["Ca", "2a", 0, 0, 0], ["Y", "4h", 0.152, 0.652, 0.5], ["Ir", "4g", 0.3586, 0.8586, 0]], "relaxed_in": "r²SCAN", "starting_structure": "a calculated one from the Alexandria database"}, "ground_state": {"method": "r²SCAN", "program": "our DFT code", "energy_above_hull_meV_per_atom": 80, "magnetic_order": "none"}, "notes_on_the_results": {"notes": ["Within 1.5 eV of the Fermi level the density of states, per eV and atom and averaged over about 0.1 eV, is highest (1.82) at the lower end of that range. Within 1.5 eV of the Fermi level it is lowest (0.32) at −0.80 eV."]}, "run_times": {"this_property": ["Our DFT code, r²SCAN single point with density of states, 2 runs (10 atoms, 250 k-points, 1,458-point k-mesh for the density of states): 20 to 22 s each on 16 vCPUs (AMD EPYC).", "Of these, the runs added for the analysis of the shells (methods run: r²SCAN) used 5.9 vCPU-minutes.", "Of these, the runs added for the analysis of the Fermi level (methods run: r²SCAN) used 5.3 vCPU-minutes.", "A calculation may also rest on runs that weren't added for it."]}}